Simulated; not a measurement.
{"formula": "RbAuTe", "space_group": "P6_3/mmc", "property": "a calculation that gave no result", "of": {"calculation": "the Boltzmann equation for a metal", "settings": {"spin-orbit": true, "functional": "PBEsol"}}, "method": {"name": "An attempt at harmonic phonons and their coupling to the electrons by linear response in PBEsol, with spin–orbit coupling, and then at the Boltzmann equation", "program": "dft"}, "notes": ["The remaining notes are on the crystal's structure and ground state.", "The measured crystal that matches it was made under high pressure, and may be only metastable at normal pressure."], "caution": "The crystal's structure or ground state is in some doubt; see the notes after the results.", "structure": {"cell": {"a": 4.713, "c": 10.223}, "sites": [["Rb", "2a", 0, 0, 0], ["Au", "2c", "1/3", "2/3", 0.25], ["Te", "2d", "1/3", "2/3", 0.75]], "relaxed_in": "r²SCAN+rVV10", "starting_structure": "a measured one from the Crystallography Open Database"}, "ground_state": {"method": "r²SCAN+rVV10", "program": "dft", "energy_above_hull_meV_per_atom": 0, "magnetic_order": "none"}, "notes_on_the_results": {"notes": ["No value is given. The calculation couldn't be completed. There were 2 runs, in which the phonons' mesh, the k-points and the Fermi surface's mesh stood for supercells of the following widths. At 14, 28 and 84 Å, the run couldn't be completed. At 19, 37 and 94 Å, the same happened. For the linear response, the crystal was first relaxed again in PBEsol, where its volume is 0.3% larger and its cell's proportions change by 2%. The second relaxation and the linear response have no dispersion forces. The second relaxation has no spin–orbit coupling.", "The remaining notes are on the crystal's structure and ground state.", "The ground state's bands, in r²SCAN+rVV10, touch or overlap only slightly, and that functional can close a real gap."]}, "run_times": {"this_calculation": ["PBEsol single point, 2 runs (6 atoms): 5 s (75 k-points) and 7 s (605 k-points) on 4 vCPUs (Intel Xeon).", "PBEsol relaxation (6 atoms, 256 k-points, 5 steps): 12 s on 4 vCPUs (Intel Xeon).", "PBEsol+SOC DFPT electron–phonon coupling with its ground state, Boltzmann resistivity and Eliashberg equations, stopped by an error, 2 runs (6 atoms): 75 min (144 k-points, 18-point q-mesh) and 2.0 h (256 k-points, 32-point q-mesh) on 60 vCPUs (Intel Xeon).", "Together these used 198 vCPU-hours."]}}